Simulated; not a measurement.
{"series": "A molecule breaks one of a surface atom's bonds (the etchant: HF; the surface: Si₀.₅Ge₀.₅(100)-(2×1), with one H on each dimer atom; the site: 3; the bond: to *Si (a back bond); the atom's end groups: F₂; the atom's bonds to the solid: 2; the earlier steps: 1 × HF)", "what_changes": "the proton's relay", "about": "These values are gathered from the members' own records, and the series may have further members that aren't given here. A pair of members is compared in the methods that have both. The methods disagree on it if two put it in opposite orders, each by more than any stated margin, and it's otherwise too close to tell if one is within that margin. Signs are counted likewise. A percentage is null where the mean size is within the margin. Agreement between methods doesn't show that they're right.", "quantities": [{"quantity": "the barrier from the lowest earlier minimum on the surface to the saddle, in eV", "methods_and_checks": ["Plane-wave PAW DFT on slabs in the DFT code, with no zero-point terms. A learned potential proposed the structures, r²SCAN+rVV10 converged them, and any other method is a single point on those. Where 17 saddles from the same search were set against experiments, mostly for small molecules on silicon and metals, r²SCAN+rVV10's energy from the gas was off by 0.38 eV on average (70% of their mean size), and too low in 16. Against seven measured activation energies of eliminations from silanes, halodisilanes and germanes in the gas, r²SCAN+rVV10 with zero-point terms was off by 0.18 eV on average (8%), and missed our mark on the changes between like reactions (0.28 eV off, or about 100% of their mean size). On those molecules ωB97M-V (7%) and CCSD(T) (5%) met our marks. The highest step of one atom's removal didn't predict the measured activation energies of eight whole etches of Si and SiO₂, and missed our mark. Three of those, all by halogens or their atoms, had a stage for which no path to a stable product was found, and the other five were off by 0.8 eV on average (about 80%). RPBE has no dispersion term, so can put a state that dispersion binds, as it does a large adsorbed molecule, far too high. The methods' agreement is therefore also counted without it. A value “on a cluster” is a hybrid's on the slab, corrected to the named method on a cluster that is cut from it, and so isn't independent of that hybrid's."], "members": [{"member": "H₂O", "note": "Its own record lists a doubt.", "r²SCAN+rVV10": 1.83, "CCSD(T) on a cluster": 2.31, "HSE06-D3(BJ)": 2.07, "rev-vdW-DF2": 1.79, "RPBE": 1.97, "ωB97M-V": 2.22}, {"member": "none", "note": "Its own record lists a doubt.", "r²SCAN+rVV10": 1.89, "CCSD(T) on a cluster": 2.34, "HSE06-D3(BJ)": 2.09, "rev-vdW-DF2": 1.85, "RPBE": 1.9, "ωB97M-V": 2.21}], "agreement": {"margin": 0.03, "all methods but CCSD(T) on a cluster and RPBE": {"on_each_member's_sign": {"agree": 2, "disagree": 0}, "on_each_pair's_order": {"agree": 0, "disagree": 0, "too_close_to_tell": 1}}, "all methods": {"on_each_member's_sign": {"agree": 2, "disagree": 0}, "on_each_pair's_order": {"agree": 0, "disagree": 1}}, "HSE06-D3(BJ) against r²SCAN+rVV10": {"on_each_member's_sign": {"agree": 2, "disagree": 0}, "on_each_pair's_order": {"agree": 0, "disagree": 0, "too_close_to_tell": 1}, "mean_difference": 0.22, "mean_absolute_difference_as_percent_of_the_mean_size": 11.8, "mean_absolute_difference_in_changes_between_members_as_percent_of_their_mean_size": 66.7}, "rev-vdW-DF2 against r²SCAN+rVV10": {"on_each_member's_sign": {"agree": 2, "disagree": 0}, "on_each_pair's_order": {"agree": 1, "disagree": 0}, "mean_difference": -0.04, "mean_absolute_difference_as_percent_of_the_mean_size": 2.2, "mean_absolute_difference_in_changes_between_members_as_percent_of_their_mean_size": 0.0}, "ωB97M-V against r²SCAN+rVV10": {"on_each_member's_sign": {"agree": 2, "disagree": 0}, "on_each_pair's_order": {"agree": 0, "disagree": 0, "too_close_to_tell": 1}, "mean_difference": 0.355, "mean_absolute_difference_as_percent_of_the_mean_size": 19.1, "mean_absolute_difference_in_changes_between_members_as_percent_of_their_mean_size": 116.7}, "CCSD(T) on a cluster against r²SCAN+rVV10": {"on_each_member's_sign": {"agree": 2, "disagree": 0}, "on_each_pair's_order": {"agree": 0, "disagree": 0, "too_close_to_tell": 1}, "mean_difference": 0.465, "mean_absolute_difference_as_percent_of_the_mean_size": 25.0, "mean_absolute_difference_in_changes_between_members_as_percent_of_their_mean_size": 50.0}, "RPBE against r²SCAN+rVV10": {"on_each_member's_sign": {"agree": 2, "disagree": 0}, "on_each_pair's_order": {"agree": 0, "disagree": 1}, "mean_difference": 0.075, "mean_absolute_difference_as_percent_of_the_mean_size": 4.0, "mean_absolute_difference_in_changes_between_members_as_percent_of_their_mean_size": 216.7}}}, {"quantity": "the largest rise on the whole way from the reactants to the products, any desorption included, in eV", "methods_and_checks": ["Plane-wave PAW DFT on slabs in the DFT code, with no zero-point terms. A learned potential proposed the structures, r²SCAN+rVV10 converged them, and any other method is a single point on those. Where 17 saddles from the same search were set against experiments, mostly for small molecules on silicon and metals, r²SCAN+rVV10's energy from the gas was off by 0.38 eV on average (70% of their mean size), and too low in 16. Against seven measured activation energies of eliminations from silanes, halodisilanes and germanes in the gas, r²SCAN+rVV10 with zero-point terms was off by 0.18 eV on average (8%), and missed our mark on the changes between like reactions (0.28 eV off, or about 100% of their mean size). On those molecules ωB97M-V (7%) and CCSD(T) (5%) met our marks. The highest step of one atom's removal didn't predict the measured activation energies of eight whole etches of Si and SiO₂, and missed our mark. Three of those, all by halogens or their atoms, had a stage for which no path to a stable product was found, and the other five were off by 0.8 eV on average (about 80%). RPBE has no dispersion term, so can put a state that dispersion binds, as it does a large adsorbed molecule, far too high. The methods' agreement is therefore also counted without it. A value “on a cluster” is a hybrid's on the slab, corrected to the named method on a cluster that is cut from it, and so isn't independent of that hybrid's."], "members": [{"member": "H₂O", "note": "Its own record lists a doubt.", "r²SCAN+rVV10": 1.83, "CCSD(T) on a cluster": 2.31, "HSE06-D3(BJ)": 2.07, "rev-vdW-DF2": 1.79, "RPBE": 1.97, "ωB97M-V": 2.22}, {"member": "none", "note": "Its own record lists a doubt.", "r²SCAN+rVV10": 1.89, "CCSD(T) on a cluster": 2.34, "HSE06-D3(BJ)": 2.09, "rev-vdW-DF2": 1.85, "RPBE": 1.9, "ωB97M-V": 2.21}], "agreement": {"margin": 0.03, "all methods but CCSD(T) on a cluster and RPBE": {"on_each_member's_sign": {"agree": 2, "disagree": 0}, "on_each_pair's_order": {"agree": 0, "disagree": 0, "too_close_to_tell": 1}}, "all methods": {"on_each_member's_sign": {"agree": 2, "disagree": 0}, "on_each_pair's_order": {"agree": 0, "disagree": 1}}, "HSE06-D3(BJ) against r²SCAN+rVV10": {"on_each_member's_sign": {"agree": 2, "disagree": 0}, "on_each_pair's_order": {"agree": 0, "disagree": 0, "too_close_to_tell": 1}, "mean_difference": 0.22, "mean_absolute_difference_as_percent_of_the_mean_size": 11.8, "mean_absolute_difference_in_changes_between_members_as_percent_of_their_mean_size": 66.7}, "rev-vdW-DF2 against r²SCAN+rVV10": {"on_each_member's_sign": {"agree": 2, "disagree": 0}, "on_each_pair's_order": {"agree": 1, "disagree": 0}, "mean_difference": -0.04, "mean_absolute_difference_as_percent_of_the_mean_size": 2.2, "mean_absolute_difference_in_changes_between_members_as_percent_of_their_mean_size": 0.0}, "ωB97M-V against r²SCAN+rVV10": {"on_each_member's_sign": {"agree": 2, "disagree": 0}, "on_each_pair's_order": {"agree": 0, "disagree": 0, "too_close_to_tell": 1}, "mean_difference": 0.355, "mean_absolute_difference_as_percent_of_the_mean_size": 19.1, "mean_absolute_difference_in_changes_between_members_as_percent_of_their_mean_size": 116.7}, "CCSD(T) on a cluster against r²SCAN+rVV10": {"on_each_member's_sign": {"agree": 2, "disagree": 0}, "on_each_pair's_order": {"agree": 0, "disagree": 0, "too_close_to_tell": 1}, "mean_difference": 0.465, "mean_absolute_difference_as_percent_of_the_mean_size": 25.0, "mean_absolute_difference_in_changes_between_members_as_percent_of_their_mean_size": 50.0}, "RPBE against r²SCAN+rVV10": {"on_each_member's_sign": {"agree": 2, "disagree": 0}, "on_each_pair's_order": {"agree": 0, "disagree": 1}, "mean_difference": 0.075, "mean_absolute_difference_as_percent_of_the_mean_size": 4.0, "mean_absolute_difference_in_changes_between_members_as_percent_of_their_mean_size": 216.7}}}, {"quantity": "the saddle's energy from the gas, in eV", "methods_and_checks": ["Plane-wave PAW DFT on slabs in the DFT code, with no zero-point terms. A learned potential proposed the structures, r²SCAN+rVV10 converged them, and any other method is a single point on those. Where 17 saddles from the same search were set against experiments, mostly for small molecules on silicon and metals, r²SCAN+rVV10's energy from the gas was off by 0.38 eV on average (70% of their mean size), and too low in 16. Against seven measured activation energies of eliminations from silanes, halodisilanes and germanes in the gas, r²SCAN+rVV10 with zero-point terms was off by 0.18 eV on average (8%), and missed our mark on the changes between like reactions (0.28 eV off, or about 100% of their mean size). On those molecules ωB97M-V (7%) and CCSD(T) (5%) met our marks. The highest step of one atom's removal didn't predict the measured activation energies of eight whole etches of Si and SiO₂, and missed our mark. Three of those, all by halogens or their atoms, had a stage for which no path to a stable product was found, and the other five were off by 0.8 eV on average (about 80%). RPBE has no dispersion term, so can put a state that dispersion binds, as it does a large adsorbed molecule, far too high. The methods' agreement is therefore also counted without it. A value “on a cluster” is a hybrid's on the slab, corrected to the named method on a cluster that is cut from it, and so isn't independent of that hybrid's."], "members": [{"member": "H₂O", "note": "Its own record lists a doubt.", "r²SCAN+rVV10": 0.79, "CCSD(T) on a cluster": 1.44, "HSE06-D3(BJ)": 1.19, "rev-vdW-DF2": 0.88, "RPBE": 1.7, "ωB97M-V": 1.26}, {"member": "none", "note": "Its own record lists a doubt.", "r²SCAN+rVV10": 1.43, "CCSD(T) on a cluster": 1.93, "HSE06-D3(BJ)": 1.7, "rev-vdW-DF2": 1.45, "RPBE": 1.78, "ωB97M-V": 1.78}], "agreement": {"margin": 0.03, "all methods but CCSD(T) on a cluster and RPBE": {"on_each_member's_sign": {"agree": 2, "disagree": 0}, "on_each_pair's_order": {"agree": 1, "disagree": 0}}, "all methods": {"on_each_member's_sign": {"agree": 2, "disagree": 0}, "on_each_pair's_order": {"agree": 1, "disagree": 0}}, "HSE06-D3(BJ) against r²SCAN+rVV10": {"on_each_member's_sign": {"agree": 2, "disagree": 0}, "on_each_pair's_order": {"agree": 1, "disagree": 0}, "mean_difference": 0.335, "mean_absolute_difference_as_percent_of_the_mean_size": 30.2, "mean_absolute_difference_in_changes_between_members_as_percent_of_their_mean_size": 20.3}, "rev-vdW-DF2 against r²SCAN+rVV10": {"on_each_member's_sign": {"agree": 2, "disagree": 0}, "on_each_pair's_order": {"agree": 1, "disagree": 0}, "mean_difference": 0.055, "mean_absolute_difference_as_percent_of_the_mean_size": 5.0, "mean_absolute_difference_in_changes_between_members_as_percent_of_their_mean_size": 10.9}, "ωB97M-V against r²SCAN+rVV10": {"on_each_member's_sign": {"agree": 2, "disagree": 0}, "on_each_pair's_order": {"agree": 1, "disagree": 0}, "mean_difference": 0.41, "mean_absolute_difference_as_percent_of_the_mean_size": 36.9, "mean_absolute_difference_in_changes_between_members_as_percent_of_their_mean_size": 18.7}, "CCSD(T) on a cluster against r²SCAN+rVV10": {"on_each_member's_sign": {"agree": 2, "disagree": 0}, "on_each_pair's_order": {"agree": 1, "disagree": 0}, "mean_difference": 0.575, "mean_absolute_difference_as_percent_of_the_mean_size": 51.8, "mean_absolute_difference_in_changes_between_members_as_percent_of_their_mean_size": 23.4}, "RPBE against r²SCAN+rVV10": {"on_each_member's_sign": {"agree": 2, "disagree": 0}, "on_each_pair's_order": {"agree": 1, "disagree": 0}, "mean_difference": 0.63, "mean_absolute_difference_as_percent_of_the_mean_size": 56.8, "mean_absolute_difference_in_changes_between_members_as_percent_of_their_mean_size": 87.5}}}, {"quantity": "the adsorption energy, in eV", "methods_and_checks": ["Plane-wave PAW DFT on slabs in the DFT code, with no zero-point terms. A learned potential proposed the structures, r²SCAN+rVV10 converged them, and any other method is a single point on those. Where 17 saddles from the same search were set against experiments, mostly for small molecules on silicon and metals, r²SCAN+rVV10's energy from the gas was off by 0.38 eV on average (70% of their mean size), and too low in 16. Against seven measured activation energies of eliminations from silanes, halodisilanes and germanes in the gas, r²SCAN+rVV10 with zero-point terms was off by 0.18 eV on average (8%), and missed our mark on the changes between like reactions (0.28 eV off, or about 100% of their mean size). On those molecules ωB97M-V (7%) and CCSD(T) (5%) met our marks. The highest step of one atom's removal didn't predict the measured activation energies of eight whole etches of Si and SiO₂, and missed our mark. Three of those, all by halogens or their atoms, had a stage for which no path to a stable product was found, and the other five were off by 0.8 eV on average (about 80%). RPBE has no dispersion term, so can put a state that dispersion binds, as it does a large adsorbed molecule, far too high. The methods' agreement is therefore also counted without it. A value “on a cluster” is a hybrid's on the slab, corrected to the named method on a cluster that is cut from it, and so isn't independent of that hybrid's."], "members": [{"member": "H₂O", "note": "Its own record lists a doubt.", "r²SCAN+rVV10": -1.04, "CCSD(T) on a cluster": -0.87, "HSE06-D3(BJ)": -0.88, "rev-vdW-DF2": -0.91, "RPBE": -0.27, "ωB97M-V": -0.96}, {"member": "none", "note": "Its own record lists a doubt.", "r²SCAN+rVV10": -0.47, "CCSD(T) on a cluster": -0.41, "HSE06-D3(BJ)": -0.39, "rev-vdW-DF2": -0.4, "RPBE": -0.13, "ωB97M-V": -0.43}], "agreement": {"margin": 0.03, "all methods but CCSD(T) on a cluster and RPBE": {"on_each_member's_sign": {"agree": 2, "disagree": 0}, "on_each_pair's_order": {"agree": 1, "disagree": 0}}, "all methods": {"on_each_member's_sign": {"agree": 2, "disagree": 0}, "on_each_pair's_order": {"agree": 1, "disagree": 0}}, "HSE06-D3(BJ) against r²SCAN+rVV10": {"on_each_member's_sign": {"agree": 2, "disagree": 0}, "on_each_pair's_order": {"agree": 1, "disagree": 0}, "mean_difference": 0.12, "mean_absolute_difference_as_percent_of_the_mean_size": 15.9, "mean_absolute_difference_in_changes_between_members_as_percent_of_their_mean_size": 14.0}, "rev-vdW-DF2 against r²SCAN+rVV10": {"on_each_member's_sign": {"agree": 2, "disagree": 0}, "on_each_pair's_order": {"agree": 1, "disagree": 0}, "mean_difference": 0.1, "mean_absolute_difference_as_percent_of_the_mean_size": 13.2, "mean_absolute_difference_in_changes_between_members_as_percent_of_their_mean_size": 10.5}, "ωB97M-V against r²SCAN+rVV10": {"on_each_member's_sign": {"agree": 2, "disagree": 0}, "on_each_pair's_order": {"agree": 1, "disagree": 0}, "mean_difference": 0.06, "mean_absolute_difference_as_percent_of_the_mean_size": 7.9, "mean_absolute_difference_in_changes_between_members_as_percent_of_their_mean_size": 7.0}, "CCSD(T) on a cluster against r²SCAN+rVV10": {"on_each_member's_sign": {"agree": 2, "disagree": 0}, "on_each_pair's_order": {"agree": 1, "disagree": 0}, "mean_difference": 0.115, "mean_absolute_difference_as_percent_of_the_mean_size": 15.2, "mean_absolute_difference_in_changes_between_members_as_percent_of_their_mean_size": 19.3}, "RPBE against r²SCAN+rVV10": {"on_each_member's_sign": {"agree": 2, "disagree": 0}, "on_each_pair's_order": {"agree": 1, "disagree": 0}, "mean_difference": 0.555, "mean_absolute_difference_as_percent_of_the_mean_size": 73.5, "mean_absolute_difference_in_changes_between_members_as_percent_of_their_mean_size": 75.4}}}, {"quantity": "the reaction energy, in eV", "methods_and_checks": ["Plane-wave PAW DFT on slabs in the DFT code, with no zero-point terms. A learned potential proposed the structures, r²SCAN+rVV10 converged them, and any other method is a single point on those. Where 17 saddles from the same search were set against experiments, mostly for small molecules on silicon and metals, r²SCAN+rVV10's energy from the gas was off by 0.38 eV on average (70% of their mean size), and too low in 16. Against seven measured activation energies of eliminations from silanes, halodisilanes and germanes in the gas, r²SCAN+rVV10 with zero-point terms was off by 0.18 eV on average (8%), and missed our mark on the changes between like reactions (0.28 eV off, or about 100% of their mean size). On those molecules ωB97M-V (7%) and CCSD(T) (5%) met our marks. The highest step of one atom's removal didn't predict the measured activation energies of eight whole etches of Si and SiO₂, and missed our mark. Three of those, all by halogens or their atoms, had a stage for which no path to a stable product was found, and the other five were off by 0.8 eV on average (about 80%). RPBE has no dispersion term, so can put a state that dispersion binds, as it does a large adsorbed molecule, far too high. The methods' agreement is therefore also counted without it. A value “on a cluster” is a hybrid's on the slab, corrected to the named method on a cluster that is cut from it, and so isn't independent of that hybrid's. A relay comes back unchanged, so it can't change this energy. Any differences here only show which forms of the surface and the product each case's search found."], "members": [{"member": "H₂O", "note": "Its own record lists a doubt. It's to the lowest product found, which is at another bond or site than the path. The path's own is -0.04 eV in r²SCAN+rVV10.", "r²SCAN+rVV10": -0.34, "CCSD(T) on a cluster": -0.27, "HSE06-D3(BJ)": -0.13, "rev-vdW-DF2": -0.21, "RPBE": 0.1, "ωB97M-V": -0.34}, {"member": "none", "note": "Its own record lists a doubt.", "r²SCAN+rVV10": -0.34, "CCSD(T) on a cluster": -0.27, "HSE06-D3(BJ)": -0.12, "rev-vdW-DF2": -0.21, "RPBE": 0.1, "ωB97M-V": -0.34}], "agreement": {"margin": 0.03, "all methods but CCSD(T) on a cluster and RPBE": {"on_each_member's_sign": {"agree": 2, "disagree": 0}, "on_each_pair's_order": {"agree": 0, "disagree": 0, "too_close_to_tell": 1}}, "all methods": {"on_each_member's_sign": {"agree": 0, "disagree": 2}, "on_each_pair's_order": {"agree": 0, "disagree": 0, "too_close_to_tell": 1}}, "HSE06-D3(BJ) against r²SCAN+rVV10": {"on_each_member's_sign": {"agree": 2, "disagree": 0}, "on_each_pair's_order": {"agree": 0, "disagree": 0, "too_close_to_tell": 1}, "mean_difference": 0.215, "mean_absolute_difference_as_percent_of_the_mean_size": 63.2, "mean_absolute_difference_in_changes_between_members_as_percent_of_their_mean_size": null}, "rev-vdW-DF2 against r²SCAN+rVV10": {"on_each_member's_sign": {"agree": 2, "disagree": 0}, "on_each_pair's_order": {"agree": 0, "disagree": 0, "too_close_to_tell": 1}, "mean_difference": 0.13, "mean_absolute_difference_as_percent_of_the_mean_size": 38.2, "mean_absolute_difference_in_changes_between_members_as_percent_of_their_mean_size": null}, "ωB97M-V against r²SCAN+rVV10": {"on_each_member's_sign": {"agree": 2, "disagree": 0}, "on_each_pair's_order": {"agree": 0, "disagree": 0, "too_close_to_tell": 1}, "mean_difference": 0.0, "mean_absolute_difference_as_percent_of_the_mean_size": 0.0, "mean_absolute_difference_in_changes_between_members_as_percent_of_their_mean_size": null}, "CCSD(T) on a cluster against r²SCAN+rVV10": {"on_each_member's_sign": {"agree": 2, "disagree": 0}, "on_each_pair's_order": {"agree": 0, "disagree": 0, "too_close_to_tell": 1}, "mean_difference": 0.07, "mean_absolute_difference_as_percent_of_the_mean_size": 20.6, "mean_absolute_difference_in_changes_between_members_as_percent_of_their_mean_size": null}, "RPBE against r²SCAN+rVV10": {"on_each_member's_sign": {"agree": 0, "disagree": 2}, "on_each_pair's_order": {"agree": 0, "disagree": 0, "too_close_to_tell": 1}, "mean_difference": 0.44, "mean_absolute_difference_as_percent_of_the_mean_size": 129.4, "mean_absolute_difference_in_changes_between_members_as_percent_of_their_mean_size": null}}}]}